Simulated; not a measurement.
{"formula": "V2NiRh", "space_group": "I4/mmm", "property": "orbital make-up of the electronic states", "method": {"name": "r²SCAN, with Löwdin's projections of the states", "program": "our DFT code", "known_error": "In our tests on 61 crystals, our DFT code and VASP agreed within 0.05 eV on a centre and 1 point on a share nine times in ten, but another choice of orbitals often changes a share by 10 to 60% of itself, and typically moves a centre by 0.1 eV, or by 0.3 for an early metal's d and 0.7 for a metal's p."}, "notes": ["Our DFT code projects the states on free atoms' orbitals, made orthogonal by Löwdin's method, and our own script averages over energy, so counts and shares are approximate.", "A shell's centre is the mean energy of the middle 80% of its filled states, over all its element's atoms, and its marks are the means around their 10% and 90% points. Its count includes its share of the bonds, so a formally empty shell has one too.", "Energies are from the Fermi level, and states are counted down to −12 eV, or −17 for V 3d. A shell may have gaps between its marks, so its centre is a mean and needn't be a level. Weight in a distant band can pull a mark far out, and the centre too.", "Densities of states are of both spins, and are converged to about 5%, except beside narrow peaks and in dips. Those at the Fermi level are averaged over about 0.1 eV, so beside a steep edge they take in its tail.", "The rest of the states lies in shells that aren't named, such as most elements' outer s, or in no orbital, as between the atoms. Most metals' empty p shells aren't projected on, so their neighbours' counts and shares take in part of that weight."], "values": {"filled_shells": {"V 3d": {"electrons_per_atom": 3.9, "centre_eV": -1.91, "lower_mark_eV": -4.5, "upper_mark_eV": -0.3}, "Ni 3d": {"electrons_per_atom": 8.8, "centre_eV": -2.27, "lower_mark_eV": -4.1, "upper_mark_eV": -1.0}, "Rh 4d": {"electrons_per_atom": 8.2, "centre_eV": -3.53, "lower_mark_eV": -4.9, "upper_mark_eV": -1.3}}, "states_at_the_fermi_level_per_eV_per_atom": 0.91, "mean_states_per_eV_per_atom_in_ranges_from_the_fermi_level": {"−1.5 to 0 eV": 1.21, "−0.3 to 0 eV": 0.93, "0 to 0.3 eV": 0.79, "0 to 1.5 eV": 1.09}, "shares_at_the_fermi_level_percent": {"V 3d": 69, "Rh 4d": 11, "Ni 3d": 10, "the rest": 11}, "states_at_the_fermi_level_per_eV_per_atom_of_its_element": {"V 3d": 1.25, "Ni 3d": 0.36, "Rh 4d": 0.38}}, "structure": {"cell": {"a": 3.681, "c": 7.381}, "sites": [["V", "4d", 0, 0.5, 0.25], ["Ni", "2a", 0, 0, 0], ["Rh", "2b", 0, 0, 0.5]], "relaxed_in": "r²SCAN", "starting_structure": "a calculated one from the Alexandria database"}, "ground_state": {"method": "r²SCAN", "program": "our DFT code", "energy_above_hull_meV_per_atom": 38, "magnetic_order": "none"}, "notes_on_the_results": {"notes": ["Within 1.5 eV of the Fermi level the density of states, per eV and atom and averaged over about 0.1 eV, is highest (1.79) at +1.05 eV. Within 1.5 eV of the Fermi level it is lowest (0.65) at +0.35 eV."]}, "run_times": {"this_property": ["Our DFT code, r²SCAN single point with density of states (4 atoms, 11×11×11 k-mesh, 20×20×20 k-mesh for the density of states): 48 s on 4 vCPUs (Intel Xeon)."]}}